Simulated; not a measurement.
{"formula": "BaRhZn", "space_group": "P4/nmm", "property": "relaxed structure and formation energy", "method": {"name": "r²SCAN", "program": "dft", "known_error": "On layered and molecular crystals in our tests, it missed measured formation enthalpies by 0.09 eV per atom on average, and without dispersion forces made volumes 4% too large. Its competing phases and elements may have used any of our builds. Put on one zero, their energies agreed within 0.13 meV per atom in nine of ten, but about one magnetic run in fifty ended in another state."}, "notes": ["A learned potential took the relaxation's first steps, and DFT finished it. No distortion of lower symmetry was looked for, except any that an order of spins or orbitals brings, so the crystal may be unstable against one.", "In our tests the cohesive energies of 22 transition metals missed by 0.4 eV per atom on average, and a compound carries its elements' errors in proportion.", "The states at the Fermi level are averaged over about 0.1 eV.", "The formation energy is relative to bcc Ba, fcc Rh and hcp Zn.", "Our list of phases has no other structure of this formula, so none was compared."], "values": {"formation_energy_eV_per_atom": -0.366, "energy_above_hull_meV_per_atom": 33, "cohesive_energy_eV_per_atom": 3.35, "band_gap_eV": 0.0, "states_at_fermi_level_per_eV_per_atom": 0.48, "unenhanced_sommerfeld_coefficient_mJ_per_K2_per_mol_of_atoms": 1.14, "density_g_per_cm3": 5.77, "volume_Å3_per_atom": 29.31, "magnetic_order": "antiferromagnetic", "kind_of_order_is_decided_in_this_method": true, "net_moment_μB_per_formula_unit": 0.0, "dimensions_of_bonding": 2, "is_polar": false, "nearest_neighbours_Å": {"Rh–Zn": 2.51, "Ba–Rh": 3.25}, "neighbours": {"Ba": "4 Rh at 3.25 Å and 5 Zn (1 at 3.34 and 4 at 3.48 Å)", "Rh": "4 Zn at 2.51 Å, 4 Rh at 3.24 Å and 4 Ba at 3.25 Å", "Zn": "4 Rh at 2.51 Å and 5 Ba (1 at 3.34 and 4 at 3.48 Å)"}, "shortest_distances_of_other_pairs_Å": {"Zn–Zn": 3.84}, "lowest_mixture_of_other_formulas": [{"formula": "Ba3Rh4Zn4", "space_group": "I-43m", "share_of_atoms": 0.733, "formation_energy_eV_per_atom": -0.416, "structure_is_from": "OQMD"}, {"formula": "Ba2RhZn", "space_group": "P6_3/mmc", "share_of_atoms": 0.267, "formation_energy_eV_per_atom": -0.351, "structure_is_from": "OQMD"}], "energy_above_that_mixture_meV_per_atom": 33}, "structure": {"origin_choice": 2, "cell": {"a": 4.577, "c": 8.394}, "sites": [["Ba", "2c", 0.25, 0.25, 0.2748], ["Rh", "2a", 0.75, 0.25, 0], ["Zn", "2c", 0.25, 0.25, 0.8774]], "relaxed_in": "r²SCAN", "before_relaxation": {"source": "a calculated one from the Alexandria database", "space_group": "P4/nmm", "origin_choice": 2, "cell": {"a": 4.687, "c": 7.396}, "sites": [["Ba", "2c", 0.25, 0.25, 0.3016], ["Rh", "2a", 0.75, 0.25, 0], ["Zn", "2c", 0.25, 0.25, 0.855]]}}, "notes_on_the_results": {"notes": ["The hull is built from a list of measured and predicted phases of these elements, in the same method. Most of those were relaxed by a learned potential and then loosely by DFT, which in a few left the potential's cell as it was. Unlike the crystal, the competing phases and elements weren't searched for opposed orders of spins that no one atom holds, which could lower some of them.", "The strongest bonds, judged by their lengths, form layers, and the shortest contact between those is Ba–Ba at 4.98 Å.", "Each spin is spread over several atoms or lies between them. The spin density's absolute value adds up to 0.42 μB per formula unit, and the moments within atomic spheres, without their signs, to 0.11. The state that counts as parallel spins has a net moment of 0.40 μB per formula unit. DFT often gives a metal weak moments that the real one lacks, so this one's may not be real."]}, "run_times": {"relaxation_and_ground_state": ["The learned potential PET-MAD, first guess at the structure, which DFT may not use (6 atoms): 14 s on 4 vCPUs (AMD EPYC).", "r²SCAN single point, 8 runs: from 6 s (6 atoms, 192 k-points, light settings) to 24 s (12 atoms, 128 k-points, spin-polarised, light settings) on 4 vCPUs (AMD EPYC), summing to 2.0 min.", "r²SCAN single point, 2 runs (12 atoms, spin-polarised, light settings): 10 s (128 k-points) and 14 s (96 k-points) on 16 vCPUs (AMD EPYC).", "r²SCAN relaxation, 5 runs (6 atoms): from 10 s (192 k-points, spin-polarised, 4 steps) to 26 s (486 k-points, spin-polarised, 6 steps) on 16 vCPUs (AMD EPYC), summing to 88 s.", "r²SCAN relaxation (6 atoms, 192 k-points, 7 steps): 19 s on 4 vCPUs (AMD EPYC).", "r²SCAN single point, 22 runs (spin-polarised): from 10 s (6 atoms, 100 k-points, light settings) to 4.3 min (12 atoms, 256 k-points) on 4 vCPUs (Intel Xeon), summing to 25 min.", "r²SCAN single point (12 atoms, 50 k-points, spin-polarised, light settings): 73 s on 4 vCPUs (Intel Xeon).", "r²SCAN relaxation (12 atoms, 256 k-points, spin-polarised, 5 steps): 1.8 min on 4 vCPUs (Intel Xeon).", "r²SCAN single point with band energies (12 atoms, 256 k-points, bands at 85 k-points, spin-polarised): 4.2 min on 4 vCPUs (Intel Xeon).", "Together these used 2.8 vCPU-hours."]}}